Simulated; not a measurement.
{"material": "amorphous Sn₅₄Zn₄₆ oxide", "nominal_atomic_percent": {"O": 60.63, "Sn": 21.26, "Zn": 18.11}, "how_its_cells_were_made": "The learned potential PET-MAD-S 1.6 cooled 6 melts of about 99 atoms (starting temperature 3200 to 3700 K) at 71 to 230 K/ps, with its pressure corrected to DFT's, to 45% of their starting temperature, and then to 300 K in a few ps. VASP, in r²SCAN+rVV10 without spin, then relaxed each glass's atoms and volume at 0 K. Springs kept the hot anions from pairing. So fast a quench leaves more disorder than a real glass has, and the composition may really crystallise or unmix.", "cell": "Number 4 of 6. One cell's values scatter about the glass's.", "atoms_in_the_cell": {"O": 60, "Sn": 21, "Zn": 18}, "structure": {"method": "A learned potential's quench, last relaxed in r²SCAN+rVV10 by our DFT code.", "cubic_cell_side_angstrom": 10.835, "positions_angstrom": {"O": [[2.15, 9.72, 7.16], [3.69, 2.34, 1.02], [4.62, 7.76, 1.44], [9.82, 6.61, 7.5], [7.21, 9.52, 1.85], [6.05, 3.7, 1.29], [3.38, 7.43, 9.51], [4.46, 5.54, 7.34], [4.97, 1.55, 3.7], [10.53, 5.67, 4.1], [0.65, 4.23, 1.17], [4.67, 0.18, 7.07], [7.49, 7.74, 8.32], [3.55, 0.43, 9.5], [6.09, 2.02, 9.07], [10.06, 4.12, 6.33], [1.58, 6.4, 7.89], [3.59, 2.8, 7.33], [8.55, 5.09, 1.91], [3.4, 5.32, 0.92], [1.34, 1.86, 10.68], [7.72, 10.7, 8.05], [9.78, 9.43, 6.66], [6.13, 2.86, 6.33], [2.62, 9.39, 4.49], [1.85, 0.67, 2.44], [1.81, 9.37, 0.43], [7.81, 3.9, 4.15], [7.79, 3.83, 8.19], [0.05, 0.43, 5.11], [4.03, 3.98, 4.23], [1.32, 4.24, 9.32], [9.31, 5.63, 9.97], [7.25, 1.4, 2.07], [0.97, 1.67, 7.65], [7.37, 5.65, 6.41], [7.77, 7.46, 4.1], [2.27, 7.35, 2.55], [0.81, 2.71, 4.2], [8.03, 10.42, 4.29], [8.94, 1.9, 6.53], [2.94, 1.12, 5.4], [0.78, 6.93, 0.11], [5.29, 8.19, 6.77], [9.9, 10.43, 1.75], [8.79, 9.48, 10.4], [9.76, 2.47, 2.27], [10.59, 8.93, 3.92], [4.0, 3.99, 9.6], [4.75, 6.73, 4.48], [0.05, 8.83, 9.17], [1.26, 7.46, 5.46], [8.92, 1.77, 10.41], [5.0, 9.7, 3.96], [6.21, 5.85, 9.51], [4.11, 10.47, 1.58], [5.48, 9.01, 9.58], [1.98, 4.64, 6.08], [6.3, 0.25, 10.77], [9.76, 7.69, 1.78]], "Sn": [[2.77, 0.87, 7.65], [8.99, 9.03, 8.41], [5.78, 0.04, 8.72], [5.57, 9.37, 0.73], [0.72, 9.41, 5.61], [0.15, 2.31, 5.99], [4.41, 2.5, 5.48], [10.65, 8.86, 0.37], [3.92, 8.07, 3.39], [3.38, 0.24, 3.6], [2.57, 0.46, 0.51], [2.71, 7.21, 0.57], [8.76, 8.92, 3.16], [7.97, 3.71, 6.12], [8.13, 5.83, 8.4], [5.2, 7.24, 8.49], [2.76, 4.66, 8.0], [2.36, 3.7, 0.13], [0.31, 5.86, 6.17], [8.27, 0.27, 0.72], [7.9, 3.27, 2.24]], "Zn": [[1.81, 8.25, 8.47], [8.75, 0.08, 5.94], [5.48, 2.16, 0.09], [0.04, 1.02, 3.17], [0.57, 7.27, 3.42], [4.01, 9.41, 6.09], [5.2, 5.03, 0.08], [0.18, 4.03, 3.06], [8.19, 1.92, 8.61], [8.55, 5.78, 3.74], [10.47, 2.6, 0.4], [6.46, 7.14, 5.51], [3.6, 5.52, 5.35], [6.45, 0.22, 3.48], [10.01, 5.8, 0.92], [5.57, 3.68, 8.15], [4.56, 3.31, 2.55], [0.21, 5.94, 9.21]]}}, "density": {"method": "The volume that VASP's r²SCAN+rVV10 gave after the learned potential's quench.", "known_error": "It was 4% from the measured density (root mean square) in 45 oxide glasses and dense films.", "g_per_cm3": 6.04}, "thermal_conductivity": {"method": "Calculated by the harmonic theory of Allen and Feldman, in r²SCAN+rVV10 without spin, by our plane-wave PAW DFT code. That relaxed the cell's atoms again at its volume, to 0.003 eV/Å, and found its force constants by perturbation theory, at 500 eV and Γ. They were interpolated to 4×4×4 wavevectors, with the long-ranged forces of the Born charges. A mode's diffusivity sums its couplings to the others by the heat flux, and we gave that sum's delta function a Gaussian's standard deviation of 0.99 meV, which is four spacings of the lower half of the modes. The modes have Bose–Einstein statistics, and the structure is frozen at every temperature. Anharmonicity, the long free paths of sound waves, any electrons' heat and a film's interfaces are left out.", "known_error": "It usually reads low, and it failed its check on films. For about 55 bulk oxide glasses at room temperature, it gave a median 0.8 of the measured value, and 0.65 to 1.1 for eight in ten. About a quarter of those were measured as diffusivities, which we multiplied by our own heat capacities. For 19 oxide and nitride films the median was 0.8 too, but that range was 0.5 to 1.6, and it predicted the changes between one laboratory's films no better than assuming none. In–Zn and In–Ga–Zn oxides read 0.45 to 0.75, and no oxide of Hf or Zr could be checked. Other temperatures are nearly unchecked, and the cold values can be much lower still, as Si₃N₄'s was at 100 K.", "at_300_k_w_per_m_k": 0.783, "along_x_y_and_z_at_300_k_w_per_m_k": [0.772, 0.777, 0.799], "by_temperature_w_per_m_k": {"100 K": 0.437, "150 K": 0.577, "200 K": 0.672, "250 K": 0.737, "300 K": 0.783, "400 K": 0.839, "500 K": 0.869, "600 K": 0.887}}, "dielectric_response": {"method": "Perturbation theory in r²SCAN+rVV10 by our DFT code, on a shifted 2×2×2 mesh, with the ions' part from the harmonic modes at Γ. One soft mode can dominate that part in a cell.", "known_error": "These weren't themselves checked against measurements. In 356 oxide cells both constants were a median 2% above those of a method in VASP, whose static constant erred by about 25% against measured oxides. That one was 1.6 to 1.8 times too high for five of nine films with much La or Zr, and only 0.4 to 0.6 of the four highest measured constants, those of Nb₂O₅, SrTa₂O₆, LaLuO₃ and a bismuth borate.", "electronic_dielectric_constant": 4.16, "static_dielectric_constant": 14.0, "mean_born_charges_e": {"O": -2.04, "Sn": 3.96, "Zn": 2.19}}, "notes_on_the_results": {"remarks": ["1 of the 6 melts showed Bragg peaks at first, and ended amorphous only when cooled again, faster."]}, "run_times": ["r²SCAN+rVV10 relaxation, perturbation theory with a field and Allen–Feldman sums in our DFT code (99 atoms): 595 s on 16 vCPUs (AMD EPYC)."]}